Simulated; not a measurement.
{"formula": "Ba4Zn5Al", "space_group": "I4mm", "property": "plasma frequency and Fermi velocity", "method": {"name": "r²SCAN", "program": "The DFT code and BoltzTraP2 26.3.1", "known_error": "In our tests on 28 metals, its plasma frequencies missed the measured ones by 13% in the median and were mostly too high, most of all in the magnets Fe and FeSn, at 1.7 and 2.6 times the measured."}, "notes": ["BoltzTraP2 interpolated the bands from 1188 irreducible k-points. The sums over the Fermi surface are at 300 K, without spin–orbit coupling. The plasma frequency is Drude's, unscreened. All electrons are taken to have one mean free path λ, which isn't calculated. Correlations that make electrons heavier are left out.", "These are the figures of the magnetic order that is given, and can change much with that order."], "caution": "The crystal's structure or ground state is in some doubt; see the notes after the results.", "structure": {"cell": {"a": 10.218, "c": 6.198}, "sites": [["Ba", "8d", 0.2937, 0, 0], ["Zn", "2a", 0, 0, 0.2065], ["Zn", "8c", 0.1322, 0.1322, 0.4943], ["Al", "2a", 0, 0, 0.7794]], "relaxed_in": "r²SCAN", "starting_structure": "a calculated one from the Alexandria database"}, "values": {"plasma_frequency_eV": 1.32, "rms_fermi_velocity_1e5_m_per_s": 2.33, "resistivity_times_mean_free_path_1e-16_ohm_m2": 72.0, "lowest_plasma_frequency_eV": 1.25, "highest_plasma_frequency_eV": 1.45, "resistivity_times_mean_free_path_along_best_axis_1e-16_ohm_m2": 59.5, "resistivity_times_mean_free_path_along_worst_axis_1e-16_ohm_m2": 80.5, "spin_polarisation_of_current_percent": 84}, "ground_state": {"method": "r²SCAN", "program": "dft", "energy_above_hull_meV_per_atom": 98, "magnetic_order": "ferromagnetic", "kind_of_order_is_decided_in_this_method": false}, "notes_on_the_results": {"notes": ["The plasma frequency is 1.25 eV in the ab plane and 1.45 along c, with a root mean square of 1.32.", "The resistivity times λ is 80.5 × 10⁻¹⁶ Ω m² in the ab plane and 59.5 along c, with a harmonic mean of 72.0.", "The mean plasma frequency is 1.27 eV for the majority spin and 0.38 eV for the minority spin, which add in squares. In these sums the two spins have 0.35 and 0.05 states per eV and atom, with root-mean-square velocities of 2.38 and 1.93 × 10⁵ m/s. With one relaxation time, the current's spin polarisation is 84%, in favour of the majority spin.", "The remaining notes are on the crystal's structure and ground state.", "The magnetic order is undecided, since a rougher run with opposed spins, which are slight within the atomic spheres, ended near or below parallel spins and wasn't followed up. DFT often gives a metal weak moments that the real one lacks, so this one's may not be real."]}, "run_times": {"this_property": ["r²SCAN single point with band energies, 10 runs (10 atoms, 320 k-points, spin-polarised): from 36 s (bands at 36 k-points) to 2.0 min (bands at 320 k-points) on 16 vCPUs, summing to 11 min.", "BoltzTraP2, band interpolation and Boltzmann transport, 5 runs (10 atoms, 16 bands): from 3 s (36 irreducible k-points) to 13 s (1,188 irreducible k-points) on 4 vCPUs (Intel Xeon), summing to 28 s.", "Together these used 2.8 vCPU-hours."]}}